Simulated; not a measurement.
{"formula": "LiSrP3O9", "space_group": "P-1", "property": "band gap under pressure", "method": {"name": "r²SCAN, from cells of slightly less and more volume with the shape and atoms relaxed, at 0 K", "program": "dft", "known_error": "In our tests of r²SCAN on nine mostly stiff crystals without moments, the gap's dE/d ln V was on average 1.0 eV from the measured one and its dE/dP 7 meV per GPa, though a soft crystal's error per GPa can be many times that."}, "notes": ["The remaining notes are on the crystal's structure and ground state.", "The gap in r²SCAN is typically 20 to 30% too narrow, by our tests."], "values": {"gap_slope_with_pressure_meV_per_GPa": 70.3, "gap_slope_with_log_volume_eV": -3.08, "least_direct_gap_slope_with_log_volume_eV": -3.36, "hydrostatic_bulk_modulus_GPa": 43.7}, "structure": {"cell": {"a": 6.783, "b": 7.196, "c": 7.388, "alpha": 83.48, "beta": 80.36, "gamma": 81.47}, "sites": [["Li", "2i", 0.034, 0.1754, 0.1743], ["Sr", "2i", 0.4834, 0.7721, 0.8487], ["P", "2i", 0.0878, 0.6145, 0.2166], ["P", "2i", 0.2708, 0.8445, 0.4418], ["P", "2i", 0.3501, 0.2858, 0.7668], ["O", "2i", 0.1238, 0.749, 0.0493], ["O", "2i", 0.1459, 0.3555, 0.6905], ["O", "2i", 0.1501, 0.4087, 0.2036], ["O", "2i", 0.181, 0.6715, 0.3849], ["O", "2i", 0.2082, 0.8561, 0.6434], ["O", "2i", 0.2437, 0.014, 0.3089], ["O", "2i", 0.3354, 0.1154, 0.902], ["O", "2i", 0.4329, 0.4408, 0.835], ["O", "2i", 0.4887, 0.2313, 0.5754]], "relaxed_in": "r²SCAN", "starting_structure": "a measured one from the Crystallography Open Database"}, "ground_state": {"method": "r²SCAN", "program": "dft", "energy_above_hull_meV_per_atom": 0, "band_gap_eV": 6.47, "magnetic_order": "none"}, "notes_on_the_results": {"notes": ["With 2% less and more volume (steps of 0.02 in ln V), and the shape and atoms relaxed, the pressure changes by +0.92 and −0.83 GPa, which is a bulk modulus of 43.7 GPa. Each 1% of volume changes a by 0.10%, b by 0.29% and c by 0.57%, and the angles too.", "The r²SCAN gap changes by +61 meV when squeezed and by −62 meV when stretched, so dE/d ln V is −3.08 eV and dE/dP is 70.3 meV per GPa.", "The least direct gap changes by +67 meV when squeezed and by −67 meV when stretched, so its dE/d ln V is −3.36 eV and its dE/dP is 76.8 meV per GPa."]}, "run_times": {"this_property": ["r²SCAN relaxation in a fixed cell, 11 runs (28 atoms, 128 k-points): from 26 s (2 steps) to 69 s (9 steps) on 16 vCPUs (AMD EPYC), summing to 9.1 min.", "r²SCAN single point with band energies, 3 runs (28 atoms, 36 k-points): from 11 s (bands at 69 k-points) to 17 s (bands at 68 k-points) on 16 vCPUs (AMD EPYC), summing to 45 s.", "Together these used 2.6 vCPU-hours."]}}